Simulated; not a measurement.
{"material": "amorphous In₁₀Te₅₇Se₃₃", "family": "infrared chalcogenide glasses", "design": {"base": "Te", "second": "Se", "second_percent": 33, "third": "In", "third_percent": 10, "fourth": null, "fourth_percent": 0}, "nominal_atomic_percent": {"In": 10.0, "Se": 33.0, "Te": 57.0}, "method": "One cell of this glass. A learned potential (a NEP) made a melt of about 100 atoms at 1400 K. The DFT code then cooled it on r²SCAN+rVV10's own forces, from 1200 to 300 K at 14 K/ps under 0.3 GPa, at Γ, with large-core PAW datasets, a cutoff of 300 eV, a smearing of 0.15 eV, steps of 10 fs and a loose convergence of the electrons. It then relaxed the atoms and the volume at 0 K, with its usual datasets. One cell's values scatter about the glass's. The load was chosen to bring six trial glasses near their measured densities when a learned potential cooled them. So fast a quench leaves more disorder than a real glass has, and the composition may really crystallise or unmix. The DFT code calculated the cells in r²SCAN+rVV10 at Γ, without spin. A cell counts as relaxed if no force is over 0.15 eV/Å. A learned potential proposes how the ions follow a strain or a field, and directions in which it slides are pinned. That can leave one cell's modulus a fifth too high. The moduli are Voigt's averages, an upper bound. Neighbours are counted within 0.4 Å of the sum of their covalent radii but not across four-membered rings, and their means are over the atoms. The mean bond length averages each kind of bond's median. The formation energy is from the elements' crystals, in the same build and at the same cutoff but on their own k-meshes, with no correction. The electrons' responses are plain r²SCAN's. ε∞ and the Born charges are by perturbation theory, on a shifted 2×2×2 mesh. The spectrum is the DFT code's, of independent electrons on a 2×2×2 mesh, with the empty bands raised by HSE06's shift. Tauc's line is fitted where α is 100,000 to 400,000 per cm. The index is at 1550 nm, from that spectrum alone. The index leaves out the defects' absorption, below the Tauc gap or under 0.25 eV in r²SCAN. From that cut up to the foot of the range of Tauc's fit, or to 0.2 eV above the cut if that is higher, ε₂ is capped by a curve of Tauc's form, (1 − cut/E)², which is scaled to meet the spectrum there, so that ε₂ falls to zero with no step. That shape is a choice. The cut, and the share of ε₂ that the cap keeps, are the whole glass's. A nearly gapless cell's index can be a fifth from the others'. In plain r²SCAN this cell's gap is 0.35 eV at Γ, but 0.18 eV on the spectrum's mesh, so a gap at Γ overstates its band gap.", "check_against_measurements": "None of these values has been checked against measurements.", "atoms_in_the_cell": {"In": 10, "Se": 33, "Te": 57}, "density_g_per_cm3": 5.398, "youngs_modulus_gpa": null, "mean_coordination": 2.34, "mean_bond_length_angstrom": 2.685, "formation_energy_ev_per_atom": -0.044, "refractive_index": 3.726, "tauc_gap_ev": 0.894, "bulk_modulus_gpa": null, "shear_modulus_gpa": null, "hse06_gap_between_levels_at_gamma_ev": 0.498, "failures": ["It gave no response to a field. Its gap in r²SCAN is under 0.25 eV, at Γ or on a 2×2×2 mesh, which is too narrow for a response to a field."], "structure_relaxed_by_dft": {"cubic_cell_side_angstrom": 15.026, "positions_angstrom": {"In": [[7.56, 0.092, 4.713], [10.572, 8.527, 0.727], [13.342, 13.8, 11.715], [3.653, 2.768, 10.57], [9.16, 14.666, 11.511], [12.698, 12.029, 0.457], [12.237, 9.524, 12.262], [2.172, 8.593, 6.728], [4.955, 14.307, 0.777], [3.758, 3.521, 14.491]], "Se": [[4.608, 3.569, 8.287], [4.331, 0.442, 11.549], [11.383, 14.321, 10.028], [2.99, 13.02, 2.221], [3.0, 7.216, 4.701], [9.929, 9.617, 7.487], [4.965, 12.61, 13.783], [13.224, 12.247, 5.839], [0.966, 11.9, 13.993], [7.317, 12.914, 10.777], [3.839, 14.604, 6.057], [7.793, 13.568, 6.794], [8.973, 8.752, 4.064], [0.571, 6.964, 1.113], [10.037, 6.497, 14.25], [7.431, 1.713, 7.481], [12.091, 13.927, 13.908], [9.974, 0.932, 4.182], [10.979, 12.851, 6.323], [1.048, 2.921, 10.905], [12.901, 10.569, 8.894], [12.003, 4.602, 8.659], [1.664, 2.819, 6.003], [6.901, 13.545, 2.612], [4.218, 4.853, 12.174], [10.816, 7.594, 3.116], [14.622, 12.67, 2.098], [1.974, 0.096, 2.828], [12.615, 7.188, 11.269], [3.608, 7.591, 8.719], [9.962, 10.635, 11.64], [8.246, 14.118, 13.938], [12.883, 9.487, 14.808]], "Te": [[2.652, 7.036, 14.678], [3.218, 11.146, 10.193], [14.239, 11.099, 11.041], [3.324, 10.883, 14.522], [7.35, 5.339, 8.939], [12.175, 2.207, 9.883], [6.531, 10.077, 1.134], [12.846, 1.594, 1.213], [1.246, 14.527, 14.098], [8.465, 2.252, 10.688], [2.591, 4.876, 7.492], [13.001, 13.733, 3.715], [0.535, 9.326, 2.111], [12.344, 3.033, 12.414], [5.008, 12.297, 4.002], [9.569, 3.079, 13.071], [7.236, 11.273, 5.76], [5.149, 1.589, 5.239], [7.319, 2.5, 1.284], [2.241, 11.273, 5.86], [9.316, 6.731, 10.323], [7.265, 9.328, 9.357], [6.609, 7.278, 7.126], [5.333, 10.767, 7.805], [5.661, 14.392, 9.587], [0.907, 14.785, 11.374], [6.813, 4.874, 12.637], [9.156, 0.155, 0.995], [14.717, 8.089, 7.886], [4.271, 5.547, 1.294], [10.998, 7.401, 8.191], [10.486, 11.568, 9.282], [0.751, 5.458, 10.403], [3.082, 9.227, 3.148], [6.828, 7.545, 13.528], [14.091, 3.721, 7.338], [11.077, 3.57, 1.99], [6.437, 5.174, 5.056], [9.136, 4.827, 5.002], [2.023, 8.557, 10.526], [0.173, 2.917, 1.939], [1.877, 0.726, 7.451], [14.147, 6.008, 4.055], [11.036, 0.448, 6.444], [10.57, 12.297, 2.293], [4.003, 1.586, 2.496], [9.018, 10.813, 0.179], [13.193, 8.118, 5.543], [1.012, 2.823, 14.259], [5.864, 1.576, 14.111], [12.809, 3.735, 4.893], [12.137, 5.349, 0.101], [5.448, 8.593, 11.422], [6.94, 7.852, 2.805], [1.568, 12.414, 8.365], [9.426, 3.26, 7.303], [14.612, 6.491, 12.731]]}}, "notes_on_the_results": {"why_null": "Values of youngs_modulus_gpa, bulk_modulus_gpa and shear_modulus_gpa that aren't known to be sound are left out."}, "run_times": ["melt and quench on a learned NEP in LAMMPS, and an anneal on PET-MAD-S 1.6, of which only 4 hot melts are used here, 6 runs (100 atoms): 889 to 1,109 s each on 4 vCPUs (AMD EPYC).", "r²SCAN+rVV10 dynamics in the DFT code, for one of a quench's four stages, 16 runs (100 atoms): 167 to 236 s each on one H100.", "r²SCAN+rVV10 relaxation, 4 runs (100 atoms): 138 to 224 s each on 8 vCPUs (AMD EPYC).", "r²SCAN optical spectrum and HSE06 levels in the DFT code, 4 runs (100 atoms): 117 to 161 s each on 16 vCPUs (AMD EPYC).", "r²SCAN+rVV10 elastic constants in the DFT code, with the ions' moves proposed by the learned potential PET-MAD-S 1.6, 4 runs (100 atoms): 257 to 576 s each on 16 vCPUs (AMD EPYC, Intel Xeon).", "r²SCAN response to a field in the DFT code, 2 runs (100 atoms): 24 to 29 s each on one H100.", "r²SCAN+rVV10 force constants in the DFT code, along moves proposed by the learned potential PET-MAD-S 1.6, 2 runs (100 atoms): 145 to 171 s each on 16 vCPUs (AMD EPYC)."]}